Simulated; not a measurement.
{"formula": "Yb8Tl3", "space_group": "P-1", "property": "relaxed structure and formation energy", "method": {"name": "r²SCAN", "program": "our DFT code", "known_error": "On alloys and other crystals with few anions or none in our tests, it missed measured formation enthalpies by 0.05 eV per atom and volumes by 1.5% on average. Its competing phases and elements may have used any of our builds. Put on one zero, their energies agreed within 0.13 meV per atom in nine of ten, but about one magnetic run in fifty ended in another state."}, "notes": ["A learned potential took the relaxation's first steps, and DFT finished it. No distortion of lower symmetry was looked for, except any that an order of spins or orbitals brings, so the crystal may be unstable against one.", "The hull is built from a list of measured and predicted phases of these elements, in the same method. Most of those were relaxed by a learned potential and then loosely by DFT, which in a few left the potential's cell as it was.", "The states at the Fermi level are averaged over about 0.1 eV.", "A label such as Yb1 counts that element's sites, in the structure's order.", "The formation energy is relative to fcc Yb and hcp Tl.", "r²SCAN binds trivalent Yb too weakly, by about 0.6 eV for each Yb atom beyond its usual error, and divalent YbCl₂ by 0.4, in our tests against measurement. It also puts Yb's filled 4f levels too high, which narrows the gap of a compound of divalent Yb or closes it."], "structure": {"cell": {"a": 9.307, "b": 9.347, "c": 9.462, "alpha": 98.95, "beta": 101.22, "gamma": 119.66}, "sites": [["Yb", "2i", 0.0353, 0.7032, 0.1476], ["Yb", "2i", 0.0312, 0.7006, 0.7909], ["Yb", "2i", 0.1706, 0.1184, 0.386], ["Yb", "2i", 0.2016, 0.4945, 0.6158], ["Yb", "2i", 0.2687, 0.1552, 0.7934], ["Yb", "2i", 0.3798, 0.3988, 0.1441], ["Yb", "2i", 0.4188, 0.7673, 0.3916], ["Yb", "2i", 0.4624, 0.0619, 0.173], ["Tl", "1a", 0, 0, 0], ["Tl", "1h", 0.5, 0.5, 0.5], ["Tl", "2i", 0.1764, 0.8378, 0.5273], ["Tl", "2i", 0.3274, 0.6627, 0.9999]], "relaxed_in": "r²SCAN", "before_relaxation": {"source": "a calculated one from the Materials Project", "space_group": "P-1", "cell": {"a": 9.544, "b": 9.578, "c": 9.667, "alpha": 98.89, "beta": 101.2, "gamma": 119.76}, "sites": [["Yb", "2i", 0.0315, 0.7014, 0.1489], ["Yb", "2i", 0.0404, 0.7077, 0.794], ["Yb", "2i", 0.1694, 0.12, 0.3871], ["Yb", "2i", 0.2024, 0.4974, 0.6127], ["Yb", "2i", 0.2718, 0.1532, 0.7948], ["Yb", "2i", 0.378, 0.4, 0.1453], ["Yb", "2i", 0.4188, 0.768, 0.3917], ["Yb", "2i", 0.4592, 0.0606, 0.1705], ["Tl", "1a", 0, 0, 0], ["Tl", "1h", 0.5, 0.5, 0.5], ["Tl", "2i", 0.1753, 0.8381, 0.5246], ["Tl", "2i", 0.3278, 0.6628, 0.9998]]}}, "values": {"formation_energy_eV_per_atom": -0.342, "energy_above_hull_meV_per_atom": 20, "cohesive_energy_eV_per_atom": 2.38, "band_gap_eV": 0.0, "states_at_fermi_level_per_eV_per_atom": 0.86, "unenhanced_sommerfeld_coefficient_mJ_per_K2_per_mol_of_atoms": 2.03, "density_g_per_cm3": 9.9, "volume_Å3_per_atom": 30.47, "magnetic_order": "none", "formation_energy_with_spin_orbit_eV_per_atom": -0.367, "band_gap_with_spin_orbit_eV": 0.0, "states_at_fermi_level_with_spin_orbit_per_eV_per_atom": null, "dimensions_of_bonding": 3, "is_polar": false, "nearest_neighbours_Å": {"Yb–Tl": 3.08}, "neighbours": {"Yb1 and Yb3": "4 Tl at 3.14 to 3.67 Å and 8 Yb at 3.36 to 3.86 Å", "Yb2": "3 Tl (1 at 3.21, 1 at 3.27 and 1 at 3.34 Å) and 9 Yb at 3.36 to 4.04 Å", "Yb4 and Yb7": "4 Tl at 3.08 to 3.56 Å and 9 Yb at 3.47 to 4.06 Å", "Yb5": "3 Tl (1 at 3.19, 1 at 3.26 and 1 at 3.37 Å) and 10 Yb at 3.35 to 4.11 Å", "Yb6": "4 Tl at 3.16 to 3.52 Å and 8 Yb at 3.35 to 3.85 Å", "Yb8": "4 Tl (3 at 3.27 to 3.54 and 1 at 4.00 Å) and 11 Yb at 3.61 to 4.21 Å", "Tl1": "12 Yb (10 at 3.34 to 3.44 and 2 at 4.00 Å) [icosahedron]", "Tl2": "8 Yb (6 at 3.16 and 2 at 3.20 Å) [cube]", "Tl3 and Tl4": "10 Yb at 3.08 to 3.67 Å"}, "lowest_mixture_of_other_formulas": [{"formula": "Yb2Tl", "space_group": "Pnma", "share_of_atoms": 0.818, "formation_energy_eV_per_atom": -0.437, "structure_is_from": "the Materials Project"}, {"formula": "Yb", "space_group": "Im-3m", "share_of_atoms": 0.182, "formation_energy_eV_per_atom": -0.024, "lies_below_the_elements_reference": true, "structure_is_from": "the Materials Project"}], "energy_above_that_mixture_meV_per_atom": 20}, "measured": ["Measured: volume 32.38 Å³/atom (diffraction)."], "notes_on_the_results": {"notes": ["The values with spin–orbit coupling rest on a further run, with no atom moved. All the others leave it out. In our tests on six compounds, our DFT code and VASP differed by 0.01 eV per atom on average in the coupling's effect on the formation energy. The states vary steeply with energy near the Fermi level, so their average can be far from the density at that level itself.", "Another structure of this formula, one built by analogy with a form of Yb₈In₃, in space group R-3c, lies 2 meV per atom below the crystal, which counts as a tie, and has nearly the same volume.", "No lower state came from starting with parallel or opposed spins."]}, "run_times": {"relaxation_and_ground_state": ["The learned potential PET-MAD, first guess at the structure, which DFT may not use (22 atoms): 23 s on 4 vCPUs (AMD EPYC).", "Our DFT code, r²SCAN single point, 16 runs: from 19 s (22 atoms, 4×4×4 k-mesh, light settings) to 2.0 min (22 atoms, 4×4×4 k-mesh, spin-polarised, light settings) on 16 vCPUs, summing to 15 min.", "Our DFT code, r²SCAN relaxation, 2 runs (22 atoms, 4×4×4 k-mesh): 24 s (2 steps) and 2.0 min (7 steps) on 16 vCPUs.", "Our DFT code, r²SCAN single point with band energies (22 atoms, 100 k-points, bands at 228 k-points): 92 s on 16 vCPUs (AMD EPYC).", "Our DFT code, r²SCAN single point with density of states (22 atoms, 36 k-points, 288-point k-mesh for the density of states): 90 s on 16 vCPUs (Intel Xeon).", "Our DFT code, r²SCAN+SOC single point with density of states (22 atoms, 36 k-points, 288-point k-mesh for the density of states): 8.1 min on 16 vCPUs (Intel Xeon).", "Together these used 7.7 vCPU-hours."]}}